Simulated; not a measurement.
{"formula": "NiPd5", "space_group": "P4/mmm", "property": "surface energy and work function", "of": {"face": "(1 0 3)", "termination": "NiPd5, with NiPd5 at 2.22 Å beneath it as cut"}, "method": {"name": "r²SCAN on a slab", "program": "dft", "known_error": "In our r²SCAN tests on four faces of Fe and Ni, work functions were 0.25 to 1.0 eV too low, and Fe's mean surface energy matched measurement; other magnets' are untested."}, "notes": ["The slab was started in the crystal's magnetic order, and no other was tried at the face.", "The surface stress is rough: in our test on one face of a metal, it went from 0.8 to 1.9 N/m with the mesh and the thickness.", "The moments are sizes, for each element's outermost atoms, however deep those lie. Each is within a sphere whose radius is about 0.4 of its atom's shortest bond, so a change in that bond at the face changes the value by that alone.", "The cut breaks 33.7 Pd–Pd (2.75 to 2.79 Å), 10.4 Ni–Pd (2.57 Å) and 2.6 Ni–Ni (2.75 Å) bonds per nm², for the two new faces together.", "The slab is bare and stoichiometric. A learned potential (PET-OMat) chose its cut and starting positions, from which r²SCAN relaxed it. A reconstruction may have been missed, and no other thickness was tried.", "The remaining notes are on the crystal's structure and ground state.", "r²SCAN can give a metal moments that are too large, or that the real one lacks, and can choose the wrong order."], "values": {"surface_energy_J_per_m2": 1.56, "work_function_eV": 5.03, "tensile_surface_stress_averaged_over_directions_N_per_m": 2.1, "outer_atoms_move_out_from_slab_middle_A": {"Pd": -0.01, "Ni": -0.05}, "moment_within_spheres_of_topmost_atoms_μB": {"Pd": 0.34, "Ni": 1.22}, "their_moment_within_spheres_in_the_crystal_μB": {"Pd": 0.34, "Ni": 1.11}}, "structure": {"cell": {"a": 2.748, "c": 11.352}, "sites": [["Ni", "1a", 0, 0, 0], ["Pd", "1d", 0.5, 0.5, 0.5], ["Pd", "2g", 0, 0, 0.3253], ["Pd", "2h", 0.5, 0.5, 0.1484]], "relaxed_in": "r²SCAN", "starting_structure": "a calculated one from the Alexandria database", "slab": {"atoms": 30, "thickness_A": 11.1, "surface_cell": {"a": 2.75, "b": 14.03, "gamma": 90.0}}}, "ground_state": {"method": "r²SCAN", "program": "dft", "energy_above_hull_meV_per_atom": 2, "magnetic_order": "ferromagnetic"}, "run_times": {"this_property": ["The learned potential PET-OMat, first guess at the structure, which DFT may not use (6 atoms): 15 s on 4 vCPUs (AMD EPYC).", "The learned potential PET-OMat, screening and relaxations of candidate slabs, 3 runs (at most 96 atoms): from 21 s (1 face) to 4.8 min (14 faces) on 16 vCPUs, summing to 6.8 min.", "r²SCAN relaxation in a fixed cell, 6 runs (spin-polarised, cell with vacuum): from 14 s (6 atoms, 196 k-points, 4 steps) to 14 min (48 atoms, 28 k-points, 8 steps) on 16 vCPUs (AMD EPYC), summing to 22 min.", "r²SCAN single point, 8 runs (spin-polarised): from 17 s (6 atoms, 2,400 k-points) to 6.6 min (48 atoms, 60 k-points, cell with vacuum) on 16 vCPUs (AMD EPYC), summing to 18 min.", "r²SCAN single point, 2 runs (6 atoms, 400 k-points, spin-polarised, cell with vacuum): 36 to 38 s each on 4 vCPUs (AMD EPYC).", "Together these used 13 vCPU-hours.", "These runs were for 6 cuts of its faces together."]}}